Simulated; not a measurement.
{"formula": "SrWO4", "space_group": "I4_1/a", "property": "relaxed structure and ground state", "method": {"name": "BLYP", "program": "dft", "in_general": "The crystal is relaxed with density functional theory in a plane-wave PAW code, using BLYP, a GGA functional, with spin. DFT starts from a learned potential's guess (PET-MAD or PET-OMat) where that lies near the starting structure, and from the starting structure too where the guess goes far. A few collinear magnetic orders are tried wherever a moment survives, and the relaxation keeps the starting symmetry unless such an order lowers it. All this is at 0 K, for perfectly ordered crystals, without zero-point energy, spin–orbit coupling, a Hubbard U or long-range dispersion forces."}, "structure": {"origin_choice": 2, "cell": {"a": 5.548, "c": 12.303}, "sites": [["Sr", "4a", 0, 0.25, 0.125], ["W", "4b", 0, 0.25, 0.625], ["O", "16f", 0.1338, 0.0131, 0.7059]], "relaxed_in": "BLYP", "starting_structure": "a calculated one from the Materials Project", "before_relaxation": {"space_group": "I4_1/a", "origin_choice": 2, "cell": {"a": 5.44, "c": 11.94}, "sites": [["Sr", "4a", 0, 0.25, 0.125], ["W", "4b", 0, 0.25, 0.625], ["O", "16f", 0.1422, 0.0144, 0.708]]}}, "values": {"volume_Å3_per_atom": 15.78, "density_g_per_cm3": 5.88, "formation_energy_eV_per_atom": -2.87, "band_gap_eV": 4.36, "least_direct_gap_eV": 4.36, "magnetic_order": "none"}, "notes_on_the_results": {"notes": ["Relaxed SrWO₄: space group I4_1/a, 12 atoms in the primitive cell, 15.78 Å³ per atom, 5.88 g/cm³", "Neighbours: Sr has 8 O (4 at 2.65 and 4 at 2.69 Å) [SrO₈ triangular dodecahedron]. W has 4 O at 1.81 Å [WO₄ tetrahedron]. O has 1 W at 1.81 Å and 2 Sr at 2.65 and 2.69 Å. The shortest Sr–W distance is 3.92 Å.", "Formation energy: −2.870 eV per atom, from fcc Sr (space group Fm-3m), bcc W (space group Im-3m) and O₂ molecules.", "Magnetism: no moments survive from a start with parallel spins.", "Band gap (BLYP): 4.36 eV, direct, at Γ."]}, "run_times": {"this_calculation": ["BLYP single point, 2 runs (12 atoms): 5 s (200 k-points) and 15 s (75 k-points, spin-polarised) on 4 vCPUs.", "BLYP relaxation (12 atoms, 75 k-points, 7 steps): 7 s on 4 vCPUs (AMD EPYC).", "BLYP single point with band energies, 2 runs (12 atoms, 4×4×4 k-mesh): 3 s (bands at 3 k-points) and 17 s (bands at 49 k-points) on 4 vCPUs.", "Together these used 3.1 vCPU-minutes."]}}